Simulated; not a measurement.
{"formula": "Na4IrO4", "space_group": "I4/m", "property": "phonon spectrum", "method": {"name": "harmonic phonons by finite displacements in r²SCAN", "program": "The DFT code for the forces and phonopy 4.13 for the interpolation, with our own scripts for the force constants and sums", "known_error": "In our tests of r²SCAN on magnetic insulators, mostly with a U, the highest optical frequency at Γ, without any longitudinal shift, was typically 1% from the measured one and at worst 35% (17 crystals), and the entropy, which lacks the spins' part, up to 22% too low (4)."}, "notes": ["The force constants are from frozen waves at 4 distinct wavevectors, on a superlattice that is at least 9 Å across.", "The LO–TO splitting is from Born charges and ε∞ found by perturbation theory with PBEsol+U, on the crystal as relaxed in PBEsol+U, with a U of 2.5 eV on Ir, so the longitudinal modes and the highest frequency are less sure than the rest.", "On a superlattice under 10 Å across the displacements may be off by 5% or more, since it has few of the long waves on which they rest.", "The sums over the modes are given whether or not the crystal survives to each temperature, and leave out anharmonicity, thermal expansion and the spins' part.", "An instability between the calculated wavevectors could be missed, as could a weak one to a uniform strain.", "The Debye temperature is that of a Debye spectrum with the same mean frequency, and can lie far from the usual one, which rests on the sound waves.", "The dispersion's lines are in the reciprocal axes of the conventional cell, and run from Γ up to the wave that doubles the primitive cell. A point with * is interpolated, which is least sure for the lowest branches, and can make a real mode imaginary. At ζ = 0 the longitudinal modes have their shift for that direction. On a superlattice under 10 Å across, a low mode with * can be off by half or more, as one was in our test of HfVGe.", "Wavevectors q are in the reciprocal axes of the conventional cell. After ≡ comes the shortest equivalent one.", "The values leave out spin–orbit coupling.", "The remaining notes are on the crystal's structure and ground state.", "With spin–orbit coupling a gap in r²SCAN is usually too narrow, so it needn't be nearer the real one than the gap without.", "The magnetic orders were compared without spin–orbit coupling, which is strong on Ir, and can change which is lowest.", "r²SCAN can choose the wrong magnetic order, or give one to a crystal that really has none."], "caution": "The crystal's structure or ground state is in some doubt; see the notes after the results.", "values": {"has_imaginary_modes": false, "highest_frequency_cm-1": 709, "optical_frequencies_at_gamma_cm-1": [155, 155, 159, 181, 181, 190, 199, 206, 229, 234, 236, 236, 285, 285, 298, 304, 321, 398, 398, 455, 580, 580, 594, 709], "frequencies_at_zone_boundary_cm-1": {"q = (1/2, 0, 1/2)": [67, 80, 109, 141, 160, 171, 185, 188, 192, 208, 209, 218, 228, 246, 252, 255, 283, 297, 309, 322, 411, 417, 455, 592, 602, 625, 699], "q = (1/2, 1/2, 0)": [74, 76, 84, 96, 113, 158, 165, 177, 196, 206, 222, 226, 232, 248, 251, 269, 289, 294, 312, 322, 404, 415, 464, 579, 599, 679, 701], "q = (0, 0, 1) ≡ (1, 0, 0)": [90, 90, 97, 120, 120, 141, 146, 170, 170, 177, 225, 225, 240, 245, 252, 272, 272, 296, 314, 339, 417, 417, 445, 614, 614, 630, 696]}, "dispersion_cm-1": {"(ζ, 0, 0)": {"ζ = 0": [0, 0, 0, 155, 159, 173, 181, 181, 190, 199, 206, 229, 234, 236, 246, 285, 285, 298, 304, 321, 398, 424, 455, 580, 594, 670, 709], "ζ = 1/2*": [52, 68, 84, 124, 136, 150, 164, 180, 182, 189, 219, 235, 236, 237, 257, 274, 277, 300, 314, 325, 405, 421, 455, 579, 609, 666, 703], "ζ = 1": [90, 90, 97, 120, 120, 141, 146, 170, 170, 177, 225, 225, 240, 245, 252, 272, 272, 296, 314, 339, 417, 417, 445, 614, 614, 630, 696]}, "(ζ, ζ, 0)": {"ζ = 0": [0, 0, 0, 155, 159, 173, 181, 181, 190, 199, 206, 229, 234, 236, 246, 285, 285, 298, 304, 321, 398, 424, 455, 580, 594, 670, 709], "ζ = 1/4*": [34, 43, 72, 125, 140, 166, 168, 184, 197, 200, 216, 219, 236, 242, 253, 273, 286, 297, 316, 316, 401, 419, 461, 579, 597, 673, 706], "ζ = 1/2": [74, 76, 84, 96, 113, 158, 165, 177, 196, 206, 222, 226, 232, 248, 251, 269, 289, 294, 312, 322, 404, 415, 464, 579, 599, 679, 701]}, "(0, 0, ζ)": {"ζ = 0": [0, 0, 0, 155, 155, 178, 181, 181, 190, 199, 206, 229, 234, 236, 236, 285, 285, 298, 321, 370, 398, 398, 455, 580, 580, 594, 709], "ζ = 1/2*": [66, 66, 106, 153, 153, 176, 180, 193, 193, 202, 219, 237, 237, 240, 245, 261, 261, 287, 312, 346, 410, 410, 453, 591, 591, 608, 705], "ζ = 1": [90, 90, 97, 120, 120, 141, 146, 170, 170, 177, 225, 225, 240, 245, 252, 272, 272, 296, 314, 339, 417, 417, 445, 614, 614, 630, 696]}}, "density_of_states": {"bin_width_cm-1": 40, "percent_of_modes": [1, 6, 6, 7, 16, 14, 12, 11, 3, 0, 7, 4, 0, 0, 5, 4, 2, 4]}, "mean_frequency_cm-1": 292, "mean_frequency_by_element_cm-1": {"Na": 209, "Ir": 149, "O": 410}, "debye_temperature_of_the_mean_frequency_K": 560, "widest_gap_cm-1": 110, "branch_groups": [{"branches": 20, "range_cm-1": [0, 370], "kinetic_energy_percent": {"Na": 59, "O": 28, "Ir": 13}}, {"branches": 2, "range_cm-1": [398, 424], "kinetic_energy_percent": {"O": 90}}, {"branches": 1, "range_cm-1": [445, 464], "kinetic_energy_percent": {"O": 94}}, {"branches": 3, "range_cm-1": [574, 679], "kinetic_energy_percent": {"O": 91}}, {"branches": 1, "range_cm-1": [696, 709], "kinetic_energy_percent": {"O": 100}}], "zero_point_energy_meV_per_atom": 54.3, "vibrational_free_energy_meV_per_atom": {"50 K": 54, "100 K": 52, "200 K": 41, "298 K": 21, "600 K": -79, "1000 K": -268}, "vibrational_entropy_J_per_K_mol_atoms": {"50 K": 1.6, "100 K": 6.1, "200 K": 15.7, "298 K": 23.3, "600 K": 39.0, "1000 K": 51.3}, "isochoric_heat_capacity_J_per_K_mol_atoms": {"50 K": 3.5, "100 K": 10.0, "200 K": 17.5, "298 K": 20.7, "600 K": 23.7, "1000 K": 24.5}, "isochoric_specific_heat_at_298_K_J_per_g_K": 0.534, "mean_on_site_force_constant_N_per_m": {"Na": 64, "Ir": 518, "O": 188}, "rms_displacement_along_one_axis_at_298_K_Å": {"Na": 0.11, "Ir": 0.08, "O": 0.099}, "rms_displacement_along_one_axis_at_0_K_Å": {"Na": 0.063, "Ir": 0.031, "O": 0.059}, "rms_displacement_by_axis_at_298_K_Å": {"Na": {"c": 0.11, "perpendicular to c": 0.11}, "Ir": {"c": 0.079, "perpendicular to c": 0.08}, "O": {"c": 0.112, "perpendicular to c": 0.091}}}, "structure": {"cell": {"a": 7.105, "c": 4.703}, "sites": [["Na", "8h", 0.1966, 0.4085, 0], ["Ir", "2a", 0, 0, 0], ["O", "8h", 0.0846, 0.7441, 0]], "relaxed_in": "r²SCAN", "starting_structure": "a calculated one from the Materials Project"}, "ground_state": {"method": "r²SCAN", "program": "dft", "energy_above_hull_meV_per_atom": 0, "magnetic_order": "antiferromagnetic"}, "notes_on_the_results": {"notes": ["The optical frequencies at Γ are without the shift of the longitudinal modes, which takes none above the highest.", "The zone's boundary is listed only where a wave doubles the cell. The softest mode there has 69% of its kinetic energy on Ir, 18% on O and 13% on Na, and moves the atoms mostly perpendicular to c.", "The forces are those of its calculated antiferromagnetic order at 0 K.", "The remaining notes are on the crystal's structure and ground state.", "Learned potentials relaxed some other structures of this formula and put them higher, and DFT didn't calculate them, so one may still be lower.", "Without a U, the gap in r²SCAN of a compound with moments on an open d shell can be several times too narrow."]}, "run_times": {"this_property": ["r²SCAN single point, 41 runs (spin-polarised): from 10 s (18 atoms, 128 k-points) to 47 s (36 atoms, 64 k-points) on 16 vCPUs, summing to 16 min.", "PBEsol+U single point, 6 runs (18 atoms, spin-polarised): from 7 s (24 k-points, light settings) to 17 s (192 k-points) on 4 vCPUs (AMD EPYC), summing to 66 s.", "PBEsol+U search for the lowest filling of the orbitals, 2 runs (18 atoms, 12 k-points, spin-polarised, light settings): 4 to 5 s each on 4 vCPUs (AMD EPYC).", "PBEsol+U relaxation (18 atoms, 72 k-points, spin-polarised, 5 steps): 8 s on 16 vCPUs (AMD EPYC).", "PBEsol+U single point with band energies, 2 runs (18 atoms, 160 k-points, spin-polarised): 14 s (bands at 87 k-points) and 16 s (bands at 25 k-points) on 16 vCPUs (AMD EPYC).", "PBEsol+U single point with band energies (18 atoms, 160 k-points, bands at 6 k-points, spin-polarised): 18 s on 4 vCPUs (AMD EPYC).", "PBEsol+U DFPT permittivity and Born charges with their ground state (18 atoms, 90 k-points, further k-points of its own for the field's response, spin-polarised): 36 s on 16 vCPUs (AMD EPYC).", "phonopy, phonon spectrum and thermal properties from given force constants (9 atoms): 5 s on 4 vCPUs (AMD EPYC).", "phonopy, phonon density of states from given force constants (9 atoms): 3 s on 4 vCPUs (AMD EPYC).", "phonopy, phonon dispersion from given force constants (9 atoms): 2 s on 4 vCPUs (AMD EPYC).", "Together these used 4.8 vCPU-hours."]}}